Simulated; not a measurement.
{"formula": "Sc8As3PSe3", "space_group": "R-3m", "property": "Bader charges", "method": {"name": "r²SCAN, with Bader's analysis of the density", "program": "our DFT code", "known_error": "In our tests on over 100 crystals, our DFT code's and VASP's mean charges of an element differed by 0.01 e in the median, and by about 0.3 e at most, in perchlorates, where our DFT code's match a calculation with all the electrons."}, "notes": ["Sites are numbered by element in the order of the structure's list, and are given only where an element's atoms differ by 0.05 e or more.", "A Bader charge is not an oxidation state: in a salt it's usually smaller, and in an alloy it also counts how the atoms share the space.", "Our own script averages the atoms' charges, and gives any maximum of the density on a bond between two like atoms of a non-metal or metalloid to those atoms.", "Electrons between the atoms, as in an electride, count as an atom's unless the density has a maximum there."], "values": {"mean_charges_e": {"Sc": 1.54, "As": -1.91, "P": -1.94, "Se": -1.54}, "charges_of_unlike_sites_e": {"Sc1": 1.66, "Sc2": 1.5}, "mean_basin_volumes_Å3": {"Sc": 13.4, "As": 31.1, "P": 27.4, "Se": 30.4}}, "structure": {"cell": {"a": 7.662, "c": 18.808}, "sites": [["Sc", "6c", 0, 0, 0.2448], ["Sc", "18h", 0.1582, 0.8418, 0.0821], ["As", "9d", 0.5, 0, 0.5], ["P", "3a", 0, 0, 0], ["Se", "9e", 0.5, 0, 0]], "relaxed_in": "r²SCAN", "starting_structure": "a calculated one from the Alexandria database"}, "ground_state": {"method": "r²SCAN", "program": "our DFT code", "energy_above_hull_meV_per_atom": 49, "magnetic_order": "none"}, "run_times": {"this_property": ["Our DFT code, r²SCAN single point with Bader charges (15 atoms, 7×7×7 k-mesh): 7 s on 16 vCPUs (AMD EPYC)."]}}